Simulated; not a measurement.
{"formula": "LaCu3S3", "space_group": "P-31m", "property": "electric field gradients and quadrupole couplings", "method": {"name": "r²SCAN", "program": "dft", "known_error": "In our tests on 74 crystals, 83 quadrupole couplings of various elements lay typically 10% from the measured ones, and within 25% four times in five, though small ones can be far off."}, "notes": ["The gradients are for atoms at rest. Vzz is the tensor's principal value of largest size. A coupling is the size of eQVzz/h, for the isotope's tabulated quadrupole moment Q (Stone, IAEA, INDC(NDS)-0833, 2021).", "The remaining notes are on the crystal's structure and ground state.", "r²SCAN puts Cu's and Ag's filled d levels too high, so such a compound's gap is typically 0.6 to 1.1 eV too narrow, and can close."], "structure": {"cell": {"a": 6.75, "c": 6.672}, "sites": [["La", "2c", "1/3", "2/3", 0], ["Cu", "6k", 0.34, 0, 0.3729], ["S", "6k", 0.3296, 0, 0.7318]], "relaxed_in": "r²SCAN", "starting_structure": "a guess, made by putting other elements into another crystal's structure, and relaxing or resizing it with learned potentials"}, "values": {"sites": {"La": {"Vzz_1e21_V_per_m2": -3.72, "asymmetry": 0.0, "isotope": "139La", "quadrupole_coupling_size_MHz": 18.6, "highest_NQR_line_MHz": 3.98}, "Cu": {"Vzz_1e21_V_per_m2": 1.92, "asymmetry": 0.04, "Vzz_axis": "towards a neighbouring S", "isotope": "63Cu", "quadrupole_coupling_size_MHz": 10.2, "highest_NQR_line_MHz": 5.1}, "S": {"Vzz_1e21_V_per_m2": 1.09, "asymmetry": 0.56, "isotope": "33S", "quadrupole_coupling_size_MHz": 1.82, "highest_NQR_line_MHz": 0.957}}}, "ground_state": {"method": "r²SCAN", "program": "dft", "energy_above_hull_meV_per_atom": 38, "magnetic_order": "none"}, "notes_on_the_results": {"notes": ["Among the atoms of Cu, Vzz lies along 3 different directions.", "By Löwdin's projections, Cu's d orbitals hold 9.79 electrons, and dxy + dx²−y² − (dxz + dyz)/2 − dz² is +0.03, with z along the axis of Vzz. These counts move charge from anions to cations, so they compare only between sites with like neighbours, and to about 0.03 electron. A positive imbalance makes Vzz more positive, but uneven p orbitals, which aren't counted, often outweigh it."]}, "run_times": {"this_property": ["r²SCAN single point with electric field gradients (14 atoms, 150 k-points): 15 s on 4 vCPUs (AMD EPYC).", "r²SCAN single point (14 atoms, 150 k-points): 18 s on 4 vCPUs (AMD EPYC).", "Together these used 2.2 vCPU-minutes."]}}